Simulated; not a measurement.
{"formula": "Sr4OF6", "space_group": "P4_2/nmc", "property": "band gap under pressure", "method": {"name": "r²SCAN, from cells of slightly less and more volume with the shape and atoms relaxed, at 0 K", "program": "dft", "known_error": "In our tests of r²SCAN on nine mostly stiff crystals without moments, the gap's dE/d ln V was on average 1.0 eV from the measured one and its dE/dP 7 meV per GPa, though a soft crystal's error per GPa can be many times that."}, "notes": ["The remaining notes are on the crystal's structure and ground state.", "The gap of a halide in r²SCAN is typically 25 to 35% too narrow, by our tests."], "values": {"gap_slope_with_pressure_meV_per_GPa": 54.5, "gap_slope_with_log_volume_eV": -3.82, "least_direct_gap_slope_with_log_volume_eV": -3.82, "hydrostatic_bulk_modulus_GPa": 70.2}, "structure": {"origin_choice": 2, "cell": {"a": 8.14, "c": 5.828}, "sites": [["Sr", "8g", 0.25, 0.0051, 0.046], ["O", "2a", 0.75, 0.25, 0.75], ["F", "4d", 0.25, 0.25, 0.2927], ["F", "8f", 0.5306, 0.4694, 0.25]], "relaxed_in": "r²SCAN", "starting_structure": "a calculated one from the Open Quantum Materials Database"}, "ground_state": {"method": "r²SCAN", "program": "dft", "energy_above_hull_meV_per_atom": 36, "band_gap_eV": 4.37, "magnetic_order": "none"}, "notes_on_the_results": {"notes": ["With 2% less and more volume (steps of 0.02 in ln V), and the shape and atoms relaxed, the pressure changes by +1.47 and −1.34 GPa, which is a bulk modulus of 70.2 GPa. Each 1% of volume changes a by 0.34% and c by 0.32%.", "The r²SCAN gap changes by +77 meV when squeezed and by −76 meV when stretched, so dE/d ln V is −3.82 eV and dE/dP is 54.5 meV per GPa.", "The gap stays direct, so the least direct gap has nearly the same slope."]}, "run_times": {"this_property": ["r²SCAN relaxation in a fixed cell, 5 runs (22 atoms, 175 k-points): from 9 s (1 step) to 18 s (4 steps) on 16 vCPUs (AMD EPYC), summing to 64 s.", "r²SCAN single point with band energies, 3 runs (22 atoms, 24 k-points, bands at 21 k-points): 18 to 23 s each on 4 vCPUs (AMD EPYC), summing to 63 s.", "Together these used 21 vCPU-minutes."]}}